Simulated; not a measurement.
{"series": "Loss of a proton from Ca(II) with 1 × sulfate, at a net charge of q", "what_changes": "the net charge q, by protons", "about": "These values are gathered from the members' own records, and the series may have further members that aren't given here. A pair of members is compared in the methods that have both. The methods disagree on it if two put it in opposite orders, each by more than any stated margin, and it's otherwise too close to tell if one is within that margin. Signs are counted likewise. A percentage is null where the mean size is within the margin. Agreement between methods doesn't show that they're right.", "quantities": [{"quantity": "pKa, with 12 outer waters", "methods_and_checks": ["Single points in def2-TZVPD and SMD water, with any CCSD(T) in a local approximation (DLPNO) and near its basis limit, on B3LYP-D4's structures and vibrations of the lowest forms that a learned potential proposed, at 25 °C. Any CCSD(T) has ωB97M-V's outer waters. All methods share their arrangements, which scatter by about 6 kJ/mol a solute, so small differences between members may be chance. Against 183 pKa values of complexes and oxoacids that were measured, or follow from measured constants, ωB97M-V's values with 12 outer waters were 1.6 powers of ten off on average (26% of their mean size), with a mean error of −0.3. The other methods' average misses were: PBE0-D3(BJ) 2.2, r²SCAN-D4 2.6, CCSD(T) 2.1 (on 81). Between like-charged cases that differ only in the ion or the ligand, the 1548 changes were off by 55% of their measured mean size, and 90% of the 1221 of a power of ten or more had the right sign. Within one oxidation state, the 563 changes were off by 80% of their measured mean size, and 85% of the 362 of a power of ten or more had the right sign. The check of ωB97M-V, whose marks were 2 powers of ten, 50% and 85%, was missed. "], "members": [{"member": "q = +1", "note": "[Ca(HSO₄)(H₂O)₇]⁺ ⇌ [Ca(SO₄)(H₂O)₇] + H⁺.", "ωB97M-V": 0.2, "PBE0-D3(BJ)": -0.2, "r²SCAN-D4": -0.5}, {"member": "q = 0", "note": "[Ca(SO₄)(H₂O)₇] ⇌ [Ca(SO₄)(OH)(H₂O)₅]⁻ + H₂O + H⁺.", "ωB97M-V": 13.8, "PBE0-D3(BJ)": 11.7, "r²SCAN-D4": 11.4}], "agreement": {"margin": 0.5, "all methods": {"on_each_member's_sign": {"agree": 1, "disagree": 0, "too_close_to_tell": 1}, "on_each_pair's_order": {"agree": 1, "disagree": 0}}, "PBE0-D3(BJ) against ωB97M-V": {"on_each_member's_sign": {"agree": 1, "disagree": 0, "too_close_to_tell": 1}, "on_each_pair's_order": {"agree": 1, "disagree": 0}, "mean_difference": -1.25, "mean_absolute_difference_as_percent_of_the_mean_size": 17.9, "mean_absolute_difference_in_changes_between_members_as_percent_of_their_mean_size": 12.5}, "r²SCAN-D4 against ωB97M-V": {"on_each_member's_sign": {"agree": 1, "disagree": 0, "too_close_to_tell": 1}, "on_each_pair's_order": {"agree": 1, "disagree": 0}, "mean_difference": -1.55, "mean_absolute_difference_as_percent_of_the_mean_size": 22.1, "mean_absolute_difference_in_changes_between_members_as_percent_of_their_mean_size": 12.5}}}, {"quantity": "pKa, with no outer waters", "methods_and_checks": ["Single points in def2-TZVPD and SMD water, with any CCSD(T) in a local approximation (DLPNO) and near its basis limit, on B3LYP-D4's structures and vibrations of the lowest forms that a learned potential proposed, at 25 °C. Each species' form was chosen by ωB97M-V, allowing for outer waters, and so needn't be its lowest without them, or in another method. Against 184 pKa values of complexes and oxoacids that were measured, or follow from measured constants, ωB97M-V's values with no outer waters were 3.7 powers of ten off on average (61% of their mean size), with a mean error of −1.6. The other methods' average misses were: PBE0-D3(BJ) 3.7, r²SCAN-D4 3.6, LC-ωPBE-D3(BJ) 3.8, CCSD(T) 4.3 (on 98). Between like-charged cases that differ only in the ion or the ligand, the 1583 changes were off by 91% of their measured mean size, and 87% of the 1256 of a power of ten or more had the right sign. Within one oxidation state, the 564 changes were off by 118% of their measured mean size, and 85% of the 363 of a power of ten or more had the right sign. The check of ωB97M-V, whose marks were 2 powers of ten, 50% and 85%, was missed. "], "members": [{"member": "q = +1", "note": "[Ca(HSO₄)(H₂O)₇]⁺ ⇌ [Ca(SO₄)(H₂O)₇] + H⁺.", "ωB97M-V": 0.3, "PBE0-D3(BJ)": 3.1, "r²SCAN-D4": 1.9, "LC-ωPBE-D3(BJ)": 3.0}, {"member": "q = 0", "note": "[Ca(SO₄)(H₂O)₇] ⇌ [Ca(SO₄)(OH)(H₂O)₅]⁻ + H₂O + H⁺.", "ωB97M-V": 14.6, "PBE0-D3(BJ)": 15.1, "r²SCAN-D4": 14.8, "LC-ωPBE-D3(BJ)": 15.8}], "agreement": {"margin": 0.5, "all methods": {"on_each_member's_sign": {"agree": 1, "disagree": 0, "too_close_to_tell": 1}, "on_each_pair's_order": {"agree": 1, "disagree": 0}}, "PBE0-D3(BJ) against ωB97M-V": {"on_each_member's_sign": {"agree": 1, "disagree": 0, "too_close_to_tell": 1}, "on_each_pair's_order": {"agree": 1, "disagree": 0}, "mean_difference": 1.65, "mean_absolute_difference_as_percent_of_the_mean_size": 22.1, "mean_absolute_difference_in_changes_between_members_as_percent_of_their_mean_size": 16.1}, "r²SCAN-D4 against ωB97M-V": {"on_each_member's_sign": {"agree": 1, "disagree": 0, "too_close_to_tell": 1}, "on_each_pair's_order": {"agree": 1, "disagree": 0}, "mean_difference": 0.9, "mean_absolute_difference_as_percent_of_the_mean_size": 12.1, "mean_absolute_difference_in_changes_between_members_as_percent_of_their_mean_size": 9.8}, "LC-ωPBE-D3(BJ) against ωB97M-V": {"on_each_member's_sign": {"agree": 1, "disagree": 0, "too_close_to_tell": 1}, "on_each_pair's_order": {"agree": 1, "disagree": 0}, "mean_difference": 1.95, "mean_absolute_difference_as_percent_of_the_mean_size": 26.2, "mean_absolute_difference_in_changes_between_members_as_percent_of_their_mean_size": 10.5}}}]}